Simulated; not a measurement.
{"formula": "C22H18Cr2HgO10", "space_group": "P-1", "property": "orbital make-up of the electronic states", "method": {"name": "r²SCAN+rVV10, with Löwdin's projections of the states", "program": "our DFT code", "known_error": "In our tests on 61 crystals, our DFT code and VASP agreed within 0.05 eV on a centre and 1 point on a share nine times in ten, but another choice of orbitals often changes a share by 10 to 60% of itself, and typically moves a centre by 0.1 eV, or by 0.3 for an early metal's d and 0.7 for a metal's p."}, "notes": ["Our DFT code projects the states on free atoms' orbitals, made orthogonal by Löwdin's method, and our own script averages over energy, so counts and shares are approximate.", "A shell's centre is the mean energy of the middle 80% of its filled states, over all its element's atoms, and its marks are the means around their 10% and 90% points. Its count includes its share of the bonds, so a formally empty shell has one too.", "Energies are from the valence-band top, and states are counted down to −12 eV, or −17 for Hg 5d. A shell may have gaps between its marks, so its centre is a mean and needn't be a level. Weight in a distant band can pull a mark far out, and the centre too.", "The shares of the highest filled and the lowest empty state are means over any states that are degenerate with them. Those within 0.3 eV can differ, since a flatter band nearby can outweigh that state.", "The rest of the states lies in shells that aren't named, such as most elements' outer s, or in no orbital, as between the atoms. Most metals' empty p shells aren't projected on, so their neighbours' counts and shares take in part of that weight.", "These states are calculated without spin–orbit coupling, which would split Hg 5d.", "The remaining notes are on the crystal's structure and ground state.", "In a crystal of molecules, the gap in r²SCAN+rVV10 was typically 35 to 45% narrower than by G₀W₀ in our tests."], "caution": "Some of these results are doubtful; see the notes after them.", "structure": {"cell": {"a": 6.091, "b": 7.481, "c": 13.657, "alpha": 96.07, "beta": 98.97, "gamma": 113.2}, "sites": [["Cr", "2i", 0.1995, 0.1299, 0.8425], ["Hg", "1a", 0, 0, 0], ["H", "2i", 0.0207, 0.3096, 0.1593], ["H", "2i", -0.0147, 0.4875, 0.3737], ["H", "2i", 0.1806, 0.7595, 0.528], ["H", "2i", 0.2782, 0.1622, 0.2783], ["H", "2i", 0.2282, 0.4616, 0.4517], ["H", "2i", 0.2748, 0.5604, 0.3406], ["H", "2i", 0.446, 0.8611, 0.8255], ["H", "2i", 0.4797, 0.1048, 0.6913], ["H", "2i", 0.4628, 0.8329, 0.4873], ["C", "2i", -0.0266, 0.8712, 0.3898], ["C", "2i", 0.0517, 0.8019, 0.796], ["C", "2i", 0.0044, 0.748, 0.1407], ["C", "2i", 0.0789, 0.0107, 0.6823], ["C", "2i", 0.0843, 0.122, 0.2672], ["C", "2i", 0.1828, 0.555, 0.4034], ["C", "2i", 0.2989, 0.8892, 0.7858], ["C", "2i", 0.3168, 0.0175, 0.7159], ["C", "2i", 0.2646, 0.7597, 0.4631], ["C", "2i", 0.3889, 0.3754, 0.8232], ["C", "2i", 0.4428, 0.2053, 0.9564], ["O", "2i", 0.1261, 0.6619, 0.1409], ["O", "2i", 0.1755, 0.226, 0.5652], ["O", "2i", 0.2012, 0.884, 0.3991], ["O", "2i", 0.3861, 0.7425, 0.9787], ["O", "2i", 0.5069, 0.5315, 0.81]], "relaxed_in": "r²SCAN+rVV10", "starting_structure": "a measured one from the Crystallography Open Database"}, "values": {"filled_shells": {"Cr 3d": {"electrons_per_atom": 5.2, "centre_eV": -1.58, "lower_mark_eV": -6.2, "upper_mark_eV": -0.1}, "Hg 5d": {"electrons_per_atom": 9.9, "centre_eV": -5.82, "lower_mark_eV": -6.6, "upper_mark_eV": -4.9}, "H 1s": {"electrons_per_atom": 0.7, "centre_eV": -5.91, "lower_mark_eV": -10.1, "upper_mark_eV": -3.0}, "C 2p": {"electrons_per_atom": 2.6, "centre_eV": -5.32, "lower_mark_eV": -9.1, "upper_mark_eV": -2.0}, "O 2p": {"electrons_per_atom": 4.5, "centre_eV": -5.26, "lower_mark_eV": -8.6, "upper_mark_eV": -1.5}}, "shares_within_0.3_eV_of_the_valence_band_top_percent": {"Cr 3d": 59, "O 2p": 20, "C 2p": 16, "Hg 5d": 1, "the rest": 4}, "shares_within_0.3_eV_of_the_conduction_band_bottom_percent": {"Cr 3d": 36, "C 2p": 28, "O 2p": 8, "Hg 5d": 1, "the rest": 26}, "shares_of_the_highest_filled_state_percent": {"Cr 3d": 53, "C 2p": 20, "O 2p": 17, "the rest": 9}, "shares_of_the_lowest_empty_state_percent": {"Cr 3d": 35, "C 2p": 28, "O 2p": 9, "Hg 5d": 1, "the rest": 26}}, "ground_state": {"method": "r²SCAN+rVV10", "program": "our DFT code", "energy_above_hull_meV_per_atom": 313, "magnetic_order": "none"}, "notes_on_the_results": {"notes": ["What a shell has below the lowest energy that is counted, as in the 2s bands of N, O and F, is left out, so its count can be short. That limit may run through a band here, so the marks and centres of H 1s may depend on it.", "The remaining notes are on the crystal's structure and ground state.", "Its volume ends 7% smaller than in the measured structure from which it began. The calculation leaves out thermal and zero-point expansion."]}, "run_times": {"this_property": ["Our DFT code, r²SCAN+rVV10 single point with density of states (53 atoms, 60 k-points, 400-point k-mesh for the density of states): 3.1 min on 16 vCPUs (AMD EPYC)."]}}